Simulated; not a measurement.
{"series": "Interstitials at the perfect 60° dislocation (As core) in AlAs", "what_changes": "the defect", "about": "These values are gathered from the members' own records, and the series may have further members that aren't given here. A pair of members is compared in the methods that have both. The methods disagree on it if two put it in opposite orders, each by more than any stated margin, and it's otherwise too close to tell if one is within that margin. Signs are counted likewise. A percentage is null where the mean size is within the margin. Agreement between methods doesn't show that they're right.", "quantities": [{"quantity": "the binding energy at the best place found, with the Fermi level at mid-gap unless a note says otherwise, in eV (positive for attraction)", "methods_and_checks": ["Plane-wave PAW DFT, on periodic arrays of dislocations 1 to 4 nm apart. r²SCAN relaxed the structures, and the other methods are single points. This kind of calculation missed its small check against measurements. In Si, r²SCAN binds neutral O 44% and neutral B 90% more strongly than measured, and neutral Au 53% more weakly, though measurements average over sites. A weaker check of sites, mostly against images of nitride alloys, passed with 9 of 10: in eight cases in GaN, AlN and diamond (four from one experiment) r²SCAN puts the solute on the observed side of the core, as its size alone would, and in GaN it picks the dislocation that gathers more Al, but not the one that gathers more Mg. Binding energies in other hosts, and the charge levels, are unchecked."], "members": [{"member": "H", "note": "Its charge is +1 at the core and −1 in the perfect crystal. Its record lists doubts.", "r²SCAN": 1.38, "HSE06": 1.56, "dielectric-dependent r²SCAN hybrid": 1.53}, {"member": "Li", "note": "Its charge is +1 at the core and +1 in the perfect crystal. Its record lists doubts.", "r²SCAN": 0.7, "HSE06": 0.69, "dielectric-dependent r²SCAN hybrid": 0.71}, {"member": "Be", "note": "Its charge is 0 at the core and +2 in the perfect crystal.", "r²SCAN": 2.3, "HSE06": 2.06, "dielectric-dependent r²SCAN hybrid": 2.32}, {"member": "O", "r²SCAN": 2.37, "HSE06": 2.26, "dielectric-dependent r²SCAN hybrid": 2.35}, {"member": "F", "note": "Its charge is +1 at the core and −1 in the perfect crystal. Its record lists doubts.", "r²SCAN": 1.25, "HSE06": 1.47, "dielectric-dependent r²SCAN hybrid": 1.38}, {"member": "Ni", "note": "Its charge is +1 at the core and 0 in the perfect crystal. Its record lists doubts.", "r²SCAN": 0.85, "HSE06": 1.07, "dielectric-dependent r²SCAN hybrid": 1.02}, {"member": "Cu", "note": "Its charge is +1 at the core and +1 in the perfect crystal. Its record lists doubts.", "r²SCAN": 1.26, "HSE06": 1.14, "dielectric-dependent r²SCAN hybrid": 1.24}, {"member": "Zn", "note": "Its charge is 0 at the core and +2 in the perfect crystal.", "r²SCAN": 2.17, "HSE06": 1.93, "dielectric-dependent r²SCAN hybrid": 2.15}], "agreement": {"margin": 0.03, "all methods": {"on_each_member's_sign": {"agree": 8, "disagree": 0}, "on_each_pair's_order": {"agree": 26, "disagree": 0, "too_close_to_tell": 2}}, "HSE06 against r²SCAN": {"on_each_member's_sign": {"agree": 8, "disagree": 0}, "on_each_pair's_order": {"agree": 27, "disagree": 0, "too_close_to_tell": 1}, "mean_difference": -0.0125, "mean_absolute_difference_as_percent_of_the_mean_size": 10.9, "mean_absolute_difference_in_changes_between_members_as_percent_of_their_mean_size": 29.9}, "dielectric-dependent r²SCAN hybrid against r²SCAN": {"on_each_member's_sign": {"agree": 8, "disagree": 0}, "on_each_pair's_order": {"agree": 26, "disagree": 0, "too_close_to_tell": 2}, "mean_difference": 0.0525, "mean_absolute_difference_as_percent_of_the_mean_size": 4.4, "mean_absolute_difference_in_changes_between_members_as_percent_of_their_mean_size": 12.1}}}]}